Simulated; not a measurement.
{"formula": "Ru3Sn7", "space_group": "Im-3m", "property": "an error bar on a formation energy", "method": {"name": "BEEF-vdW's ensemble, starting from the crystal as relaxed in r²SCAN", "program": "VASP 6.6.1", "settings": {"compare": "elements"}, "run_in": "BEEF-vdW", "as_run": ["Energies in BEEF-vdW, by VASP. Each spread is one standard deviation over its ensemble of functionals, with the structures and densities held.", "The crystal was relaxed again in BEEF-vdW, without spin, as its ground state had no moments, and its volume grew by 4.1%."], "by_quantity": ["formation energy: BEEF-vdW, with its ensemble's spread"], "in_general": "The crystal, its elements and competing phases are relaxed in BEEF-vdW, which has an ensemble of variants (Wellendorff et al., 2012). All variants are GGAs with the same dispersion, so their spread misses shared errors. Of our 124 nonmagnetic compounds, 65% had a measured enthalpy within one spread. BEEF-vdW's formation enthalpies averaged 0.18 eV per atom too shallow for insulators, 0.12 for carbides, nitrides and borides, and about right for intermetallics. VASP gives the energies, their parts, forces and stresses, and ASE makes the ensemble's members from the parts. Our own scripts step the structures to their minima, take differences between phases, and work out the members' spread and shares."}, "notes": ["Energies in BEEF-vdW, by VASP. Each spread is one standard deviation over its ensemble of functionals, with the structures and densities held.", "It wasn't set against any competing phase."], "structure": {"cell": {"a": 9.397}, "sites": [["Ru", "12e", 0.345, 0, 0], ["Sn", "12d", 0.25, 0, 0.5], ["Sn", "16f", 0.1606, 0.1606, 0.1606]], "relaxed_in": "r²SCAN", "starting_structure": "a measured one from the Crystallography Open Database"}, "values": {"formation_energy_in_BEEF-vdW_in_eV_per_atom": -0.15, "spread_of_the_formation_energy_over_BEEF-vdW's_ensemble_in_eV_per_atom": 0.129}, "notes_on_the_results": {"notes": ["The crystal was relaxed again in BEEF-vdW, without spin, as its ground state had no moments, and its volume grew by 4.1%.", "Formation energy: −0.150 eV per atom, with a spread of 0.129, from hcp Ru (space group P6_3/mmc) and grey Sn (space group Fd-3m)."], "on_the_method": {"uncertainty_of_the_calculation": {"formation energy": "0.13 eV per atom"}}}, "run_times": {"this_calculation": ["VASP, BEEF-vdW single point, 3 runs (20 atoms): from 2.0 min (4×4×4 k-mesh) to 2.5 min (5×5×5 k-mesh) on 32 vCPUs (AMD EPYC), summing to 6.8 min.", "The learned potential PET-OMat, finite-difference Hessian to precondition DFT's relaxation (20 atoms): 7 s on 4 vCPUs (Intel Xeon).", "VASP, BEEF-vdW relaxation (20 atoms, 3×3×3 k-mesh, 4 steps): 4.0 min on 32 vCPUs (Intel Xeon).", "VASP, BEEF-vdW single point with its error ensemble (20 atoms, 5×5×5 k-mesh): 3.4 min on 32 vCPUs (AMD EPYC).", "VASP, BEEF-vdW single point with its error ensemble, 2 runs (2 atoms): 26 s (4,719 k-points) and 30 s (11×11×11 k-mesh) on 16 vCPUs.", "Together these used 7.9 vCPU-hours."]}}